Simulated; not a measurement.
{"formula": "Sr2FeSnO6", "space_group": "P4/mmm", "property": "band gap", "method": {"name": "HSE06, without phonons or spin–orbit coupling", "program": "dft", "known_error": "In our tests HSE06 and r²SCAN disagreed on which magnets are half-metals, as on Co₂MnSi and Co₂FeSi, and we have no test of one spin's gap against measurement."}, "notes": ["HSE06 exaggerates a metal's splitting of the spins, and can make a half-metal of one that really has no such gap, or no moments.", "The calculation keeps the crystal's symmetry, so it could miss a gap that needs orbitals or charges to order, or atoms to pair.", "The remaining notes are on the crystal's structure and ground state.", "r²SCAN+U can choose the wrong magnetic order, or give one to a crystal that really has none."], "caution": "The crystal's structure or ground state is in some doubt; see the notes after the results.", "structure": {"cell": {"a": 5.595, "c": 3.982}, "sites": [["Sr", "2e", 0, 0.5, 0.5], ["Fe", "1a", 0, 0, 0], ["Sn", "1c", 0.5, 0.5, 0], ["O", "1b", 0, 0, 0.5], ["O", "1d", 0.5, 0.5, 0.5], ["O", "4j", 0.2433, 0.2433, 0]], "relaxed_in": "r²SCAN+U (U = 2.5 eV on Fe)", "starting_structure": "a calculated one from the Alexandria database"}, "values": {"band_gap_eV": 0.0, "gap_of_one_spin_eV": 3.0, "sizes_of_the_largest_moments_within_atomic_spheres_μB": {"Fe": 3.59}}, "ground_state": {"method": "r²SCAN+U", "program": "dft", "energy_above_hull_meV_per_atom": 60, "band_gap_eV": 0.0, "band_gap_with_spin_orbit_eV": 0.0, "magnetic_order": "ferromagnetic"}, "notes_on_the_results": {"notes": ["It is a half-metal in HSE06: the minority spin has a gap of 3.00 eV, with the Fermi level about 0.7 eV above the gap's lower edge.", "In r²SCAN+U it is a half-metal too.", "The remaining notes are on the crystal's structure and ground state.", "Another structure of this formula, one from the Materials Project in space group Cmmm, lies 19 meV per atom below the crystal.", "The Fe ions lie on a symmetry axis and, by a rough count from the net moment, may have their d level partly filled, and no run started from a Jahn–Teller distortion that alternates from ion to ion. So r²SCAN+U could have missed a gap that needs such a distortion, or an order of the orbitals or charges.", "The crystal comes out as a metal with its U, which suits insulators: a U favours moments, and an order of charges or orbitals that would open a gap can be missed."]}, "run_times": {"this_property": ["HSE06 single point with band energies, 2 runs (10 atoms, 175 k-points, bands at 6 k-points, spin-polarised): 38 to 44 s each on 16 vCPUs (AMD EPYC).", "PBEsol+U single point, 6 runs (10 atoms, 36 k-points, spin-polarised): 6 to 10 s each on 4 vCPUs (AMD EPYC), summing to 47 s.", "PBEsol+U search for the lowest filling of the orbitals (10 atoms, 36 k-points, spin-polarised, light settings): 5 s on 4 vCPUs (AMD EPYC).", "Together these used 25 vCPU-minutes."]}}